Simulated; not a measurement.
{"formula": "Eu", "space_group": "P6_3/mmc", "property": "altermagnetism and spin splitting", "method": {"name": "r²SCAN", "program": "dft", "known_error": "Its classing of a given order agreed with a second analysis for all 137 antiferromagnets in our tests, so it is as sure as the calculated order and structure."}, "notes": ["The remaining notes are on the crystal's structure and ground state.", "r²SCAN puts Eu's filled 4f levels too high, which narrows the gap of a compound of divalent Eu or closes it, and its volume can be 5% too small.", "r²SCAN can choose the wrong magnetic order in a metal."], "caution": "The crystal's structure or ground state is in some doubt; see the notes after the results.", "structure": {"cell": {"a": 3.943, "c": 6.345}, "sites": [["Eu", "2c", "1/3", "2/3", 0.25]], "relaxed_in": "r²SCAN", "starting_structure": "a calculated one from the Materials Project"}, "values": {"is_altermagnet": false, "largest_spin_moment_within_a_sphere_μB": 7.36}, "measured": ["Measured on Eu (bcc, Im-3m): ordered moment 5.9 μB (for Eu, helicoidal structure).", "Measured on Eu (phase not stated): ordered moment 5.9 μB (for Eu, 4.2 K, neutron diffraction)."], "ground_state": {"method": "r²SCAN", "program": "dft", "energy_above_hull_meV_per_atom": 7, "magnetic_order": "antiferromagnetic"}, "notes_on_the_results": {"notes": ["In the calculated order, spins are opposed in half of the Eu–Eu pairs at 3.90 Å and in none at 3.94 Å. The real crystal's pattern can be another.", "It isn't an altermagnet, since a translation takes one spin's atoms to the other's, which makes the two spins' bands the same at every k-point. None of the orders that were searched is one.", "The remaining notes are on the crystal's structure and ground state.", "The crystal's relaxation began in space group Cmcm with 2 atoms in the primitive cell, and ended within 0.03 Å of the higher symmetry of space group P6_3/mmc.", "In its magnetic order, a distortion shifts atoms by up to 0.08 Å, which is averaged out in the structure that is given.", "r²SCAN puts another form of this element lower, and its energy above the hull is measured from that."]}}